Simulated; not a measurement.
{"film": "amorphous InGaZnO₄ of low density (5.53 g/cm³)", "defect": "one H in an oxygen vacancy", "method": "Plane-wave PAW DFT in VASP 6.6.1, with the potentials In_d, Ga_d_GW, Zn, O and H, at 450 eV, in a periodic amorphous cell of about 72 metal atoms, made self-consistent at the one k-point (¼, ¼, ¼). Each run begins with a rough one in PBEsol, which in a charged cell gives a BRMIX warning, as it starts from neutral atoms. Every run is a single point at a structure that r²SCAN relaxed in our DFT code, in a cell that a learned potential had quenched. A defect's structure is a minimum from a search about one site. It needn't be the lowest there, nor its charge the stable one. The cell has one defect for about 100 O, and a uniform background cancels any charge. Its O are matched to the perfect film's by the least movement, which also names any vacant site, and a distance from the defect is from the nearest of that site and its H. r²SCAN and LAK are meta-GGAs, and HSE06 is a screened hybrid. A hyperfine coupling, as ESR or ENDOR sees it, is between the cell's one unpaired electron and a nucleus, with the atoms at rest, scalar relativity and no spin–orbit coupling. It has an isotropic (Fermi contact) part and a dipolar one, and its principal values include both. The core's polarisation is included for O, and left out for the metals. The nuclear g-factors are 5.586 for ¹H, −0.758 for ¹⁷O, 1.231 for ¹¹⁵In, 1.344 for ⁶⁹Ga and 0.350 for ⁶⁷Zn, from PySCF's table. An atom's spin is that within its own sphere, so the atoms' spins add up to less than one, and H's small sphere holds only about 37% of a neutral H atom's. The spread is the share of the atoms over which the spin lies, by the participation ratio of their spins' sizes. The pattern's standard deviation is that in field of all the ESR lines together, resolved splittings included, from the couplings of all the cell's In, Ga and H, taken as those isotopes, over all directions, at a g of 2 and in a much greater field. It isn't one line's width, and where one nucleus gives most of it, ESR may see separate lines. In, Ga and Zn count as bonded to O within 2.65, 2.35 and 2.5 Å, and to H within 2.45, 2.2 and 2.25, and H to O within 1.3.", "film's_making": "The film is modelled by 8 cubic, periodic and stoichiometric cells of 168 atoms, with no surface and no hydrogen of their own. A learned potential cooled each from a melt, at 10 K/ps from 1,900 to 700 K, in a swollen box that it then released, which left it less dense, with wider voids. r²SCAN relaxed the cells to zero pressure, though a cube keeps a shear stress of about 1 GPa, and aged them: it put a vacancy (neutral, and +2) or a proton at each O, or a hydride beside each metal atom, relaxed, undid that and relaxed again, and kept any form that was over 0.04 eV lower with no O–O or metal–metal bond. A wider search can still find lower ones. A sputtered or ALD film isn't made so, and its structure may differ.", "known_errors": "Such a form is almost never the stable one, and many sites have none. Of about 2,100, 99% lay over the mean of the two neighbouring charges in HSE06, and a neutral H atom by 1.7 to 3.2 eV. In eight small radicals in r²SCAN, each element's largest principal values were on average within 3% of those of PySCF with all electrons. In another, whose spin lies in a p orbital of O, r²SCAN's isotropic part there was 50% too large, and HSE06's 4%. At a Zn with spin in its d shell, the core's term that is left out can exceed the isotropic coupling. In six defects' cells in r²SCAN, four k-points moved the largest isotropic coupling by at most 3%, though in three the gap closed, so a larger cell, which wasn't tried, might not hold the electron so. LAK's and HSE06's values are at r²SCAN's structure, and would differ at their own. No second code has repeated a film.", "lab_check": "Against the largest principal values at ten nuclei, of interstitial Zn in ZnSe, H in CaF₂, muonium in MgO and the radicals ZnH, GaO and InO, HSE06's median miss was 5%, with eight within 30%, which passes our bars of 15% and three quarters. r²SCAN's was 5%, and LAK's 6%. But the only Ga and In among them, in GaO and InO, were 46 and 68% too small in HSE06, 30 and 44% in r²SCAN, and 10 and 12% in LAK. We found no measured coupling of a vacancy, or in a film.", "series": "Hyperfine couplings: single H atoms in oxygen vacancies in amorphous InGaZnO₄ of low density (5.53 g/cm³)", "cell": {"name": "cell 6, site 106", "atoms_with_no_defect": "In24 Ga24 Zn24 O96", "side_Å": 13.27, "film's_density_g/cm³": 5.53}, "charge": "0", "hydrogen_is": "H on metal", "metals_about_the_vacant_site_in_the_perfect_film": "In2Ga", "atoms_within_4_Å_of_the_defect_or_described_below,_by_their_numbers_in_this_cell,_xyz_in_Å": "the vacant site: 0.23 -0.20 -0.99; H 167: 0.00 0.00 0.00; Ga 29: -0.16 -1.58 0.35; In 2: 1.64 1.10 -0.72; O 149: 0.43 -2.36 -1.22; In 9: 0.80 -1.14 -2.92; O 145: 0.23 2.53 0.55; O 77: 0.41 -1.79 2.08; O 129: -1.92 -2.16 0.49; O 143: 3.20 -0.43 -0.67; O 161: 2.53 1.16 1.30; Zn 57: 1.11 2.07 2.28; Zn 70: -1.73 2.75 0.58; O 121: -0.54 -0.34 -4.32; O 150: -2.56 1.47 1.74; O 152: -1.91 -2.34 -2.89; O 134: 1.96 3.05 -1.45; O 98: 2.81 -1.73 -3.28; Ga 46: 3.65 -0.28 1.12; O 140: -0.07 1.38 3.63; Zn 59: -2.26 -2.18 2.37; Zn 58: 1.54 -3.92 -1.14; In 0: 4.20 -1.88 -1.78", "electrons": "one more than O²⁻, OH⁻, H⁻ and H₂ need", "spin's_spread": {"r²SCAN": 0.052, "LAK": 0.052, "HSE06": 0.047}, "atom_with_the_most_spin_in_its_sphere": {"r²SCAN": "In 2", "LAK": "In 2", "HSE06": "In 2"}, "nuclei,_which_are_any_H_and_the_atoms_with_the_most_spin_or_contact_density": [{"nucleus": "¹H of atom 167", "neighbours_(and_how_many_O_each_metal_has)": "Ga at 1.62 Å (3 O), In at 2.10 Å (4 O); nearest O at 2.60 and 2.69 Å", "spin_in_s,_p_and_d": {"r²SCAN": "0.023 0.001 0.000", "LAK": "0.021 0.001 0.000", "HSE06": "0.021 0.002 0.000"}, "isotropic_coupling_MHz": {"r²SCAN": 89.4, "LAK": 83.9, "HSE06": 82.3}, "principal_values_MHz": {"r²SCAN": [84.1, 87.0, 97.0], "LAK": [78.7, 81.7, 91.4], "HSE06": [76.6, 79.8, 90.5]}}, {"nucleus": "¹¹⁵In of atom 2", "neighbours": "O at 2.11, 2.19, 2.21 and 2.38 Å; H at 2.10 Å; nearest metal Ga at 3.03 Å", "from_the_defect_Å": 1.94, "in_the_perfect_film": "O at 2.06, 2.07, 2.15, 2.16 and 2.29 Å; nearest metal Ga at 2.95 Å", "moved_from_there_Å": 0.21, "spin_in_s,_p_and_d": {"r²SCAN": "0.080 0.054 0.008", "LAK": "0.082 0.057 0.006", "HSE06": "0.092 0.054 0.009"}, "isotropic_coupling_MHz": {"r²SCAN": 2484, "LAK": 2350, "HSE06": 2587}, "principal_values_MHz": {"r²SCAN": [2418, 2425, 2607], "LAK": [2281, 2287, 2481], "HSE06": [2519, 2524, 2719]}}, {"nucleus": "¹¹⁵In of atom 9", "neighbours": "O at 2.10, 2.12, 2.13 and 2.15 Å; nearest metal Ga at 3.08 Å", "from_the_defect_Å": 2.22, "in_the_perfect_film": "O at 2.09, 2.16, 2.16, 2.18, 2.18 and 2.52 Å; nearest metal Ga at 3.06 Å", "moved_from_there_Å": 0.41, "spin_in_s,_p_and_d": {"r²SCAN": "0.059 0.051 0.011", "LAK": "0.061 0.054 0.009", "HSE06": "0.066 0.051 0.012"}, "isotropic_coupling_MHz": {"r²SCAN": 1781, "LAK": 1714, "HSE06": 1838}, "principal_values_MHz": {"r²SCAN": [1718, 1724, 1901], "LAK": [1647, 1652, 1842], "HSE06": [1772, 1777, 1965]}}, {"nucleus": "¹⁷O of atom 121", "neighbours_(and_how_many_O_each_metal_has)": "Zn at 2.05 Å (4 O), In at 2.06 Å (5 O), In at 2.10 Å (4 O), Zn at 2.16 Å (5 O)", "from_the_defect_Å": 3.43, "in_the_perfect_film": "In at 2.05 Å (5 O), Zn at 2.06 Å (4 O), In at 2.09 Å (6 O), Zn at 2.14 Å (5 O)", "moved_from_there_Å": 0.05, "spin_in_s,_p_and_d": {"r²SCAN": "0.005 0.057 0.000", "LAK": "0.005 0.063 0.000", "HSE06": "0.005 0.053 0.000"}, "isotropic_coupling_MHz": {"r²SCAN": -44.6, "LAK": -47.1, "HSE06": -43.9}, "principal_values_MHz": {"r²SCAN": [-33.5, -33.6, -66.6], "LAK": [-35.7, -36.2, -69.5], "HSE06": [-33.4, -33.6, -64.8]}}, {"nucleus": "¹⁷O of atom 143", "neighbours_(and_how_many_O_each_metal_has)": "Ga at 1.85 Å (4 O), In at 2.08 Å (5 O), In at 2.19 Å (4 O)", "from_the_defect_Å": 3.0, "in_the_perfect_film": "Ga at 1.84 Å (4 O), In at 2.07 Å (5 O), In at 2.15 Å (5 O)", "moved_from_there_Å": 0.12, "spin_in_s,_p_and_d": {"r²SCAN": "0.007 0.049 0.000", "LAK": "0.007 0.051 0.000", "HSE06": "0.008 0.048 0.000"}, "isotropic_coupling_MHz": {"r²SCAN": -65.8, "LAK": -66.9, "HSE06": -66.9}, "principal_values_MHz": {"r²SCAN": [-56.2, -56.3, -85.0], "LAK": [-57.5, -57.9, -85.3], "HSE06": [-57.1, -57.2, -86.3]}}, {"nucleus": "⁶⁹Ga of atom 29", "neighbours": "O at 1.84, 1.85 and 1.86 Å; H at 1.62 Å; nearest metal Zn at 2.97 Å", "from_the_defect_Å": 1.62, "in_the_perfect_film": "O at 1.84, 1.86, 1.87 and 1.89 Å; nearest metal Zn at 3.05 Å", "moved_from_there_Å": 0.2, "spin_in_s,_p_and_d": {"r²SCAN": "0.009 0.022 0.003", "LAK": "0.009 0.022 0.002", "HSE06": "0.009 0.023 0.003"}, "isotropic_coupling_MHz": {"r²SCAN": 170, "LAK": 165, "HSE06": 172}, "principal_values_MHz": {"r²SCAN": [154, 155, 199], "LAK": [150, 151, 194], "HSE06": [156, 157, 202]}}, {"nucleus": "¹¹⁵In of atom 0", "neighbours": "O at 2.06, 2.08, 2.10, 2.21 and 2.40 Å; nearest metal Ga at 3.00 Å", "from_the_defect_Å": 4.39, "in_the_perfect_film": "O at 2.06, 2.07, 2.12, 2.20 and 2.43 Å; nearest metal Ga at 3.06 Å", "moved_from_there_Å": 0.12, "spin_in_s,_p_and_d": {"r²SCAN": "0.003 -0.001 0.001", "LAK": "0.003 -0.001 0.001", "HSE06": "0.004 -0.001 0.001"}, "isotropic_coupling_MHz": {"r²SCAN": 104, "LAK": 77, "HSE06": 98}, "principal_values_MHz": {"r²SCAN": [103, 104, 105], "LAK": [76, 77, 78], "HSE06": [97, 98, 100]}}], "ESR_pattern's_standard_deviation_mT": {"whole": {"r²SCAN": 314.2, "LAK": 298.9, "HSE06": 326.2}, "without_the_nucleus_that_adds_most": {"r²SCAN": 183.5, "LAK": 176.4, "HSE06": 189.3}}, "run_times": ["r²SCAN single point with spin, and hyperfine couplings, in VASP (168 atoms): 1,984 s on 16 vCPUs (AMD EPYC).", "LAK single point with spin, and hyperfine couplings, in VASP (168 atoms): 2,770 s on 16 vCPUs (AMD EPYC).", "HSE06 single point with spin, and hyperfine couplings, in VASP (168 atoms): 4,740 s on 32 vCPUs (AMD EPYC)."]}